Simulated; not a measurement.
{"formula": "Co2In2O7", "space_group": "I4_1/amd", "property": "relaxed structure and formation energy", "method": {"name": "r²SCAN+U (U = 2.3 eV on Co)", "program": "dft", "known_error": "On oxides and halides with a U in our tests, it missed measured formation enthalpies by 0.03 eV per atom and volumes by 1% on average. Its competing phases and elements may have used one too. Put on one zero, their energies agreed within 0.13 meV per atom in nine of ten, but about one magnetic run in fifty ended in another state."}, "notes": ["A learned potential took the relaxation's first steps, and DFT finished it. No distortion of lower symmetry was looked for, except any that an order of spins or orbitals brings, so the crystal may be unstable against one.", "The hull is built from a list of measured and predicted phases of these elements, in the same method. Most of those were relaxed by a learned potential and then loosely by DFT, which in a few left the potential's cell as it was.", "The energies of the metals with a U, and of O₂, F₂ and Cl₂, each have a shift that is fitted to measured formation enthalpies.", "A label such as O1 counts that element's sites, in the structure's order.", "The formation energy is relative to Co's fitted energy, tetragonal In and O₂'s fitted energy.", "Its gap is called direct or indirect in the zone of the magnetic cell, which is twice as large as the crystal's primitive cell and folds its bands.", "In our tests on oxides, the gap in r²SCAN with a U missed measured ones by 0.5 eV on average, and was about as often too wide as too narrow.", "r²SCAN+U can choose the wrong magnetic order, or give one to a crystal that really has none.", "With a U, an order of the d orbitals can distort a crystal far more than it really does."], "caution": "Some of these results are doubtful; see the notes after them.", "structure": {"origin_choice": 2, "cell": {"a": 6.836, "c": 9.549}, "sites": [["Co", "8c", 0, 0, 0], ["In", "8d", 0, 0, 0.5], ["O", "4b", 0, 0.25, 0.375], ["O", "8e", 0, 0.25, 0.0822], ["O", "16g", 0.2034, 0.4534, 0.875]], "relaxed_in": "r²SCAN+U (U = 2.3 eV on Co)", "before_relaxation": {"source": "a calculated one from the Materials Project", "space_group": "Fd-3m", "origin_choice": 2, "cell": {"a": 9.722}, "sites": [["Co", "16c", 0, 0, 0], ["In", "16d", 0.5, 0.5, 0.5], ["O", "8b", 0.375, 0.375, 0.375], ["O", "48f", 0.3291, 0.125, 0.125]]}}, "values": {"formation_energy_eV_per_atom": -1.364, "energy_above_hull_meV_per_atom": 73, "band_gap_eV": 0.93, "gap_is_direct": true, "least_direct_gap_eV": 0.93, "density_g_per_cm3": 6.84, "volume_Å3_per_atom": 10.14, "magnetic_order": "antiferromagnetic", "kind_of_order_is_decided_in_this_method": true, "net_moment_μB_per_formula_unit": 0.0, "dimensions_of_bonding": 3, "is_polar": false, "nearest_neighbours_Å": {"Co–O": 1.86, "In–O": 2.08}, "neighbours": {"Co": "6 O (4 at 1.86 and 2 at 1.88 Å) [CoO₆ octahedron, angles 83 to 97°]", "In": "8 O (2 at 2.08, 2 at 2.34 and 4 at 2.37 Å, the nearest two 180° apart)", "O1": "4 In at 2.08 Å", "O2": "2 Co at 1.88 Å (131° apart) and 2 In at 2.34 Å", "O3": "2 Co at 1.86 Å (132° apart) and 2 In at 2.37 Å"}, "shortest_distances_of_other_pairs_Å": {"Co–Co": 3.4, "Co–In": 3.4, "In–In": 3.4}, "lowest_mixture_of_other_formulas": [{"formula": "In2O3", "space_group": "Ia-3", "share_of_atoms": 0.455, "formation_energy_eV_per_atom": -1.94, "structure_is_from": "the Materials Project"}, {"formula": "Co3O4", "space_group": "Fd-3m", "share_of_atoms": 0.424, "formation_energy_eV_per_atom": -1.309, "structure_is_from": "the Materials Project"}, {"formula": "O2", "share_of_atoms": 0.121}], "energy_above_that_mixture_meV_per_atom": 73}, "notes_on_the_results": {"notes": ["The crystal's relaxation began in space group Fd-3m with 22 atoms in the primitive cell, and didn't keep that symmetry.", "Through its 6 O, Co shares edges with 6 In, and corners with 6 Co (Co–O–Co 131 to 132°). Through its 8 O, In shares edges with 6 Co and 6 In.", "Another structure of this formula, one from the Materials Project in space group Fd-3m, lies 1 meV per atom below the crystal, which counts as a tie, and has nearly the same volume.", "Occupations of the d shells' natural orbitals, out of 1 for each spin, with U = 2.3 eV on Co: Co, majority 0.99 × 3, 0.56, 0.55 and minority 0.99, 0.97, 0.44, 0.39, 0.17.", "The electrons with a U may settle in several states, and this is the lowest that a search found in this cell. The orbitals with a U have less symmetry than the starting structure, and the atoms were free to follow."]}, "run_times": {"relaxation_and_ground_state": ["The learned potential PET-OMat, first guess at the structure, which DFT may not use (22 atoms): 11 s on 4 vCPUs (AMD EPYC).", "r²SCAN+U single point, 21 runs: from 10 s (22 atoms, 75 k-points, light settings) to 64 s (22 atoms, 128 k-points, spin-polarised, light settings) on 4 vCPUs (AMD EPYC), summing to 11 min.", "r²SCAN+U single point, 12 runs (spin-polarised): from 11 s (22 atoms, 75 k-points, light settings) to 84 s (44 atoms, 64 k-points, light settings) on 16 vCPUs (AMD EPYC), summing to 6.7 min.", "r²SCAN+U search for the lowest filling of the orbitals, 4 runs (spin-polarised, light settings): from 46 s (44 atoms, 8 k-points) to 13 min (22 atoms, 16 k-points) on 4 vCPUs (AMD EPYC), summing to 25 min.", "r²SCAN+U single point (22 atoms, 4×4×4 k-mesh, spin-polarised): 56 s on 4 vCPUs (AMD EPYC).", "r²SCAN+U relaxation, 4 runs (22 atoms, spin-polarised): from 15 s (75 k-points, 5 steps) to 26 s (75 k-points, 7 steps) on 16 vCPUs (AMD EPYC), summing to 84 s.", "r²SCAN+U single point with band energies, 2 runs (44 atoms, 96 k-points, spin-polarised): 40 s (bands at 8 k-points) and 71 s (bands at 39 k-points) on 16 vCPUs (AMD EPYC).", "Together these used 5.1 vCPU-hours."]}}